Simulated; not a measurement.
{"formula": "Cr2S3", "space_group": "P-31c", "property": "surface energy and band edges", "of": {"face": "(2 -1 -1 4)", "termination": "3 S, with 4 Cr at 0.29 Å beneath it as cut"}, "method": {"name": "r²SCAN on a slab, with HSE06 for the band edges that are marked so", "program": "dft", "known_error": "Magnets with a gap are untested, and on ten faces of other crystals ionisation energies were on average 0.8 eV too low in r²SCAN and 0.4 eV off in HSE06, and up to 1.7 and 1.1 too low."}, "notes": ["The slab was started in the crystal's magnetic order, and no other was tried at the face.", "The band edges are the crystal's own, and leave out the face's states in the gap.", "The moments are sizes, for each element's outermost atoms, however deep those lie. Each is within a sphere whose radius is about 0.4 of its atom's shortest bond, so a change in that bond at the face changes the value by that alone.", "The cut breaks 11.8 Cr–S (2.37 to 2.43 Å) and 2.4 Cr–Cr (2.89 to 3.03 Å) bonds per nm², for the two new faces together.", "The slab's atoms weren't shaken in DFT, so any distortion that orders the orbitals at the face may have been missed. In our tests with a U on six faces whose ions have a choice of orbitals, shaking lowered two surface energies, by 12 and 23%.", "The slab is bare and stoichiometric. A learned potential (PET-OMat) chose its cut and starting positions, from which r²SCAN relaxed it, with its middle held. A reconstruction may have been missed.", "The remaining notes are on the crystal's structure and ground state.", "r²SCAN can choose the wrong magnetic order, or give one to a crystal that really has none."], "caution": "The crystal's structure or ground state is in some doubt; see the notes after the results.", "values": {"surface_energy_J_per_m2": 0.8, "ionisation_energy_eV": 5.94, "electron_affinity_eV": 5.11, "ionisation_energy_hse06_eV": 6.18, "electron_affinity_hse06_eV": 4.8, "gap_at_face_eV": 0.31, "filled_surface_states_above_valence_top_eV": 0.3, "empty_surface_states_below_conduction_bottom_eV": 0.22, "tensile_surface_stress_averaged_over_directions_N_per_m": 0.9, "outer_atoms_move_out_from_slab_middle_A": {"S": 0.01}, "moment_within_spheres_of_topmost_atoms_μB": {"Cr": 2.62}, "their_moment_within_spheres_in_the_crystal_μB": {"Cr": 2.66}}, "structure": {"cell": {"a": 5.953, "c": 11.265}, "sites": [["Cr", "2b", 0, 0, 0], ["Cr", "2c", "1/3", "2/3", 0.25], ["Cr", "4f", "1/3", "2/3", 0.5127], ["S", "12i", 0.0158, 0.343, 0.1193]], "relaxed_in": "r²SCAN", "starting_structure": "a calculated one from the Materials Project", "slab": {"atoms": 180, "thickness_A": 18.4, "surface_cell": {"a": 10.31, "b": 16.39, "gamma": 90.0}}}, "ground_state": {"method": "r²SCAN", "program": "dft", "energy_above_hull_meV_per_atom": 0, "magnetic_order": "ferrimagnetic", "kind_of_order_is_decided_in_this_method": false}, "notes_on_the_results": {"notes": ["The remaining notes are on the crystal's structure and ground state.", "The magnetic order is undecided, since the lowest states are too close to rank with confidence.", "In its magnetic order, a distortion shifts atoms by up to 0.04 Å, which is averaged out in the structure that is given.", "Without a U, the gap in r²SCAN of a compound with moments on an open d shell can be several times too narrow."]}, "run_times": {"this_property": ["The learned potential PET-OMat, first guess at the structure, which DFT may not use (20 atoms): 9 s on 4 vCPUs (AMD EPYC).", "The learned potential PET-OMat, screening and relaxations of candidate slabs, 4 runs: from 73 s (at most 96 atoms, 1 face) to 12 min (at most 200 atoms, 4 faces) on 16 vCPUs (AMD EPYC), summing to 18 min.", "r²SCAN relaxation in a fixed cell, 9 runs (spin-polarised, cell with vacuum): from 83 s (60 atoms, 8 k-points, 6 steps) to 12 min (180 atoms, 6 k-points, 5 steps) on 16 vCPUs, summing to 39 min.", "r²SCAN single point, 22 runs (spin-polarised): from 8 s (20 atoms, 75 k-points) to 20 min (80 atoms, 60 k-points, cell with vacuum) on 16 vCPUs (Intel Xeon), summing to 73 min.", "r²SCAN single point with band energies, 5 runs (spin-polarised): from 9 s (20 atoms, 75 k-points, bands at 1 k-point) to 23 min (180 atoms, 6 k-points, bands at 14 k-points, cell with vacuum) on 16 vCPUs, summing to 40 min.", "r²SCAN single point with band energies (20 atoms, 32 k-points, bands at 1 k-point, spin-polarised): 28 s on 4 vCPUs (Intel Xeon).", "HSE06 single point with band energies (20 atoms, 32 k-points, bands at 2 k-points, spin-polarised): 66 s on 16 vCPUs (AMD EPYC).", "HSE06 single point, 4 runs (spin-polarised, cell with vacuum): from 4.5 min (40 atoms, 6 k-points) to 18 min (120 atoms, 2 k-points) on 16 vCPUs (Intel Xeon), summing to 40 min.", "Together these used 57 vCPU-hours.", "These runs were for 5 cuts of its faces together."]}}